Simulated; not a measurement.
{"formula": "Cr3Nb6O11", "space_group": "P-3m1", "property": "magnetic ordering temperature, exchange couplings and magnons", "method": {"name": "r²SCAN linear response, with a classical Monte Carlo", "program": "The DFT code and UppASD 6.0.2"}, "notes": ["These values belong to the calculated collinear order, which may well not be the real one, and another order would have others.", "The spins are turned slightly, with all the electrons free to relax, and the energy is mapped on E = −Σ J e·e over pairs of unit vectors, so a positive J favours parallel spins.", "In a ferrimagnet the Curie–Weiss temperature describes only the susceptibility far above the transition, and says little about the transition itself.", "The response leaves out the U with which the crystal was relaxed.", "The Curie–Weiss temperature is much rougher than an ordering temperature, and can have the wrong sign where couplings compete.", "A coupling's neighbours are the number of such pairs that an atom of its first site has, on average.", "An element's sites are numbered as they come in the structure.", "The remaining notes are on the crystal's structure and ground state.", "r²SCAN+U can choose the wrong magnetic order, or give one to a crystal that really has none."], "caution": "Some of these results are doubtful; see the notes after them.", "values": {"curie_temperature_K": 121, "mean_field_temperature_K": 174, "curie_weiss_temperature_K": -45, "model_keeps_the_order": true, "magnon_bandwidth_meV": 33, "spin_wave_stiffness_meV_Å2": 159, "exchange_stiffness_pJ_per_m": 1.3, "mean_spins_with_what_they_induce_μB": {"Cr1": 2.77, "Cr2": 3.83}, "chief_couplings": [{"pair": "Cr1–Cr2", "distance_Å": 3.57, "neighbours": 6, "spins": "opposed", "J_meV": -8.7}, {"pair": "Cr1–Cr2", "distance_Å": 7.79, "neighbours": 6, "spins": "opposed", "J_meV": 0.7}, {"pair": "Cr2–Cr2", "distance_Å": 3.67, "neighbours": 3, "spins": "parallel", "J_meV": 0.8}, {"pair": "Cr2–Cr2", "distance_Å": 6.12, "neighbours": 6, "spins": "parallel", "J_meV": 0.6}, {"pair": "Cr2–Cr2", "distance_Å": 7.13, "neighbours": 3, "spins": "parallel", "J_meV": 1.8}, {"pair": "Cr2–Cr2", "distance_Å": 7.36, "neighbours": 3, "spins": "parallel", "J_meV": 2.0}, {"pair": "Cr2–Cr2", "distance_Å": 9.57, "neighbours": 3, "spins": "parallel", "J_meV": 1.1}]}, "structure": {"cell": {"a": 6.118, "c": 7.433}, "sites": [["Cr", "1a", 0, 0, 0], ["Cr", "2d", "1/3", "2/3", 0.0659], ["Nb", "6i", 0.1536, 0.8464, 0.6497], ["O", "2d", "1/3", "2/3", 0.8037], ["O", "3f", 0.5, 0, 0.5], ["O", "6i", 0.1486, 0.8514, 0.1654]], "relaxed_in": "r²SCAN+U (U = 1 eV on Cr)", "starting_structure": "a guess, made by putting other elements into another crystal's structure, and relaxing or resizing it with learned potentials"}, "ground_state": {"method": "r²SCAN+U", "program": "dft", "energy_above_hull_meV_per_atom": 90, "magnetic_order": "ferrimagnetic", "kind_of_order_is_decided_in_this_method": false}, "notes_on_the_results": {"notes": ["An oxide or a halide without a gap is often a false metal, whose couplings can be far from the real crystal's.", "In this calculation it is a metal.", "All of one atom's couplings add up to: Cr1 +45.9, Cr2 +44.6 meV. In such a sum each counts as positive where it favours this order. The model fades them out between 12 and 24 Å, and each sum is of the faded ones, though the chief couplings are given whole. In the model, parallel spins lie 32 meV per spin above this order, with the structure held.", "In the model this order is stable against every small turn, so no spiral, canting or other order lies lower.", "The magnons are from linear spin-wave theory without anisotropy. Their stiffness is the geometric mean of three principal values that run from 65 to 250 meV Å². The higher magnons would be broadened by the electrons' spin flips.", "The response is on a k-mesh of 448 points, with a smearing of 0.1 eV.", "A metal's distant couplings converge slowly. In our test on 142 metals of up to 16 atoms, by the force theorem, a k-mesh 1.5 times as fine, with the couplings faded out by 36 Å, changed the mean-field temperature by a median 1%. It changed those stiffnesses and magnon speeds that we would give as values by a median 3%, and one in ten by over 14%, and it reversed the order's stability against small turns in 9 of the metals.", "The remaining notes are on the crystal's structure and ground state.", "The lowest calculated mixture of competing phases rests on the fitted energy of Cr, with which that metal's compounds are usually off by 0.1 eV for each of its atoms, and seldom by over 0.3. Alloys and other metal-rich compounds of Cr are left out in r²SCAN+U, and one of them might lower the mixture.", "The magnetic order is undecided, since the lowest states are too close to rank with confidence.", "The crystal comes out as a metal with its U, which suits insulators: a U favours moments, and an order of charges or orbitals that would open a gap can be missed."]}, "run_times": {"this_property": ["r²SCAN single point (20 atoms, 100 k-points, spin-polarised, light settings): 40 s on 4 vCPUs (AMD EPYC).", "r²SCAN single point with exchange couplings (20 atoms, 448 k-points, spin-polarised): 19 min on 8 vCPUs (Intel Xeon).", "UppASD, classical Heisenberg Monte Carlo temperature scan with the model's ground state and spin waves (3 spins and 1,077 couplings per cell, supercells of some thousands of spins): 4.7 min on 2 vCPUs (AMD EPYC).", "Together these used 2.7 vCPU-hours."]}}